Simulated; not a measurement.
{"formula": "Ca(BH4)2", "space_group": "P4_2/m", "property": "orbital make-up of the electronic states", "method": {"name": "r²SCAN, with Löwdin's projections of the states", "program": "our DFT code", "known_error": "In our tests on 61 crystals, our DFT code and VASP agreed within 0.05 eV on a centre and 1 point on a share nine times in ten, but another choice of orbitals often changes a share by 10 to 60% of itself, and typically moves a centre by 0.1 eV, or by 0.3 for an early metal's d and 0.7 for a metal's p."}, "notes": ["Our DFT code projects the states on free atoms' orbitals, made orthogonal by Löwdin's method, and our own script averages over energy, so counts and shares are approximate.", "A shell's centre is the mean energy of the middle 80% of its filled states, over all its element's atoms, and its marks are the means around their 10% and 90% points. Its count includes its share of the bonds, so a formally empty shell has one too.", "Energies are from the valence-band top, and states are counted down to −12 eV, or −17 for B 2p. A shell may have gaps between its marks, so its centre is a mean and needn't be a level. Weight in a distant band can pull a mark far out, and the centre too.", "The shares of the highest filled and the lowest empty state are means over any states that are degenerate with them. Those within 0.3 eV can differ, since a flatter band nearby can outweigh that state.", "The rest of the states lies in shells that aren't named, such as most elements' outer s, or in no orbital, as between the atoms. Most metals' empty p shells aren't projected on, so their neighbours' counts and shares take in part of that weight.", "The empty d shell of Ca is projected on for the shares, and not for the counts.", "The d shell of Ca is wide enough to take in part of the neighbours' states, so its weight in the filled states can be too high.", "The remaining notes are on the crystal's structure and ground state.", "The gap in r²SCAN is typically 20 to 30% too narrow, by our tests."], "caution": "The crystal's structure or ground state is in some doubt; see the notes after the results.", "values": {"filled_shells": {"B 2p": {"electrons_per_atom": 2.9, "centre_eV": -1.33, "lower_mark_eV": -2.4, "upper_mark_eV": -0.4}, "H 1s": {"electrons_per_atom": 1.0, "centre_eV": -2.53, "lower_mark_eV": -6.8, "upper_mark_eV": -0.5}}, "shares_within_0.3_eV_of_the_valence_band_top_percent": {"B 2p": 49, "H 1s": 48, "Ca 3d": 2, "the rest": 1}, "shares_within_0.3_eV_of_the_conduction_band_bottom_percent": {"Ca 3d": 74, "B 2p": 13, "H 1s": 7, "the rest": 6}, "shares_of_the_highest_filled_state_percent": {"B 2p": 51, "H 1s": 48, "the rest": 1}, "shares_of_the_lowest_empty_state_percent": {"Ca 3d": 76, "B 2p": 9, "H 1s": 8, "the rest": 7}}, "structure": {"cell": {"a": 6.686, "c": 4.373}, "sites": [["Ca", "2c", 0, 0.5, 0], ["B", "4j", 0.2794, 0.1844, 0], ["H", "4j", 0.0983, 0.1736, 0], ["H", "4j", 0.3336, 0.011, 0], ["H", "8k", 0.2731, 0.6596, 0.2742]], "relaxed_in": "r²SCAN", "starting_structure": "a calculated one from the Materials Project"}, "ground_state": {"method": "r²SCAN", "program": "our DFT code", "energy_above_hull_meV_per_atom": 9, "magnetic_order": "none"}, "notes_on_the_results": {"notes": ["The remaining notes are on the crystal's structure and ground state.", "The crystal lies 9 meV per atom above another structure of this formula, one from the Materials Project in space group Fddd."]}, "run_times": {"this_property": ["Our DFT code, r²SCAN single point with density of states, 2 runs (22 atoms, 96 k-points, 1,053-point k-mesh for the density of states): 10 s each on 16 vCPUs (AMD EPYC).", "Of these, the runs added for the analysis of the shells (methods run: r²SCAN) used 2.7 vCPU-minutes.", "Of these, the runs added for the analysis of the band edges (methods run: r²SCAN) used 2.7 vCPU-minutes.", "A calculation may also rest on runs that weren't added for it."]}}